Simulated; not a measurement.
{"material": "amorphous SiO₂/largely crystalline HfO₂ with an oxide layer of 75% Li and 25% Al", "family": "dipole layers between amorphous silica and largely crystalline hafnia", "design": {"dopant": "Al", "codopant": "Li", "share": 75}, "added_cations_1e14_per_cm2": {"Al": 1.81, "Li": 5.44}, "method": "Learned potentials made this structure. NEP89 quenched the two films, and PET-MAD relaxed them, and then, with every mass set to 25 u, melted the middle of the stack at 5000 K, held it at 3200 K for 4.5 ps, cooled it to 1400 K in 9 ps and then to 100 K, and relaxed it. r²SCAN at 500 eV (PAW, Γ point, dipole correction) then relaxed it for up to 12 steps, towards 0.12 eV/Å. Atoms tagged 0 stayed where the potentials put them, and those tagged 2 moved as one body. The undoped stacks' and crystalline oxides' values were calculated beforehand in the DFT code, with the same PAW files. A threshold shift is the vacuum step of a blank, which is the same stack with a layer of HfO₂, less this stack's.", "check_against_measurements": "This method missed its check: for six elements, differences between mean shifts were 0.32 V off, where 0.25 was allowed and predicting no change gives 0.44. That supports a large change's direction, and not its size. The other quantities are unchecked. Measured with Al alone, in other stacks: +40 mV for each 10¹⁴/cm² (Suarez-Segovia et al., IEEE Electron Device Letters), and +0.12 V for 0.56 nm of its oxide (Zheng et al., IEEE Transactions on Electron Devices, 2022). No measured shift was compared for Li.", "limits": "There is no silicon channel, gate metal or fixed charge, and the layer was put at the interface by hand. The potentials have no explicit long-range electrostatics. PET-MAD's energies favour large dipoles more than r²SCAN's do, so it probably exaggerates differences between layers. The slab's free faces can set its gap. The melt's height is fixed by an assumed volume for each oxide, which the added thickness mostly repeats.", "note": "This is one small glass. Its step scatters from glass to glass by 0.6 to 1.2 V, depending on the layer, so only the mean of many is a prediction. A state's shares are as the DFT code divides it among the atoms, and another division would give other shares.", "zero_of_the_shifts": "The blank only adds HfO₂ to HfO₂, which should shift nothing, yet its vacuum step lies 0.26 ± 0.05 V from that of the stack with no layer, for an unknown cause. So the zero of these shifts is unsure by about that much, and those from the blank were mostly more negative than the measured ones.", "threshold_shift_of_all_cells_V": {"mean": -0.633, "standard_error": 0.081, "cells": 126, "mean_from_the_stack_with_no_layer": -0.372}, "r2SCAN": {"vacuum_step_hafnia_less_silica_eV": -0.954, "slab_gap_eV": 4.379, "highest_filled_state_shares": {"Si": 0.0, "O": 0.94, "Hf": 0.05, "Li": 0.0, "Al": 0.0}, "lowest_empty_state_shares": {"Si": 0.0, "O": 0.46, "Hf": 0.53, "Li": 0.0, "Al": 0.0}, "threshold_shift_V": -0.586, "largest_force_left_eV_per_angstrom": 0.106, "dopants": {"Al": {"effective_coordination_number": 4.2, "oxygen_bond_angstrom": 1.809, "share_of_its_oxygens_on_Si": 0.0, "share_of_its_oxygens_on_Hf": 1.0}, "Li": {"effective_coordination_number": 2.9, "oxygen_bond_angstrom": 1.95, "share_of_its_oxygens_on_Si": 0.47, "share_of_its_oxygens_on_Hf": 0.76}}, "Si_O_Si_bridges": 44, "oxygens_on_one_Si": 8, "O_O_bonds": 0}, "structure_from_the_learned_potentials": {"cell_angstrom": [10.5, 10.5, 28.0], "elements": "Si O Si O O O O Si Si Si O Si Si O O O O O Si O O O Si Si O O Si O O Si Si O Si O O O O O Si O O Si O O O O O Si Si O O O O Si Si O O O O O O Si Si O O O O Si O Si O O O Hf Hf O Hf Hf O Hf Hf O O O O O O O O O Hf Hf Hf O O O O O O O Hf Hf Hf Hf O O O O Hf O O O Hf O O Hf O O O O O Hf O O O O O Hf O O O O Hf O Hf Hf Hf Hf O O O O O Hf Li O Li O Li O Al O O Li Li O Li Al", "tags": "11111001000011011001110101010110000100111000010100101100000111001011101122211121121121111122211112121112121211111212221211212212111211111211122111111111111111", "positions_angstrom": [[6.305, 6.936, 9.612], [9.944, 10.016, 12.799], [0.688, 3.675, 10.458], [3.402, 1.975, 12.023], [7.054, 0.415, 9.632], [4.228, 0.771, 6.085], [3.615, 0.023, 8.44], [0.066, 6.626, 10.262], [8.544, 1.323, 6.201], [1.654, 8.799, 6.705], [7.317, 7.693, 6.182], [6.32, 3.353, 6.237], [8.014, 5.94, 11.75], [7.233, 3.278, 10.094], [10.498, 6.438, 8.626], [6.572, 6.022, 10.971], [9.028, 6.758, 10.807], [3.289, 8.769, 6.536], [4.272, 9.977, 7.055], [6.543, 8.432, 10.13], [1.949, 0.077, 12.641], [5.96, 4.637, 13.502], [1.027, 1.058, 5.916], [5.88, 3.062, 9.261], [3.034, 5.487, 8.102], [5.057, 2.04, 10.179], [7.544, 6.204, 6.825], [0.948, 7.766, 10.97], [8.376, 9.32, 8.065], [4.876, 1.458, 11.678], [8.5, 3.119, 11.038], [3.107, 3.1, 7.211], [0.102, 6.146, 7.047], [7.594, 2.522, 5.652], [7.888, 10.376, 5.785], [9.713, 3.245, 9.985], [9.104, 5.886, 6.518], [1.35, 9.315, 8.247], [1.983, 1.317, 11.641], [9.527, 0.055, 10.227], [0.659, 5.233, 10.944], [2.081, 4.222, 7.746], [1.308, 1.248, 7.522], [0.946, 4.78, 6.739], [2.177, 1.953, 5.138], [1.048, 2.666, 11.682], [8.712, 1.345, 7.846], [6.506, 9.889, 10.761], [7.343, 9.203, 6.785], [6.665, 4.953, 6.245], [5.713, 1.945, 12.952], [1.139, 9.95, 5.658], [7.161, 5.661, 15.64], [3.952, 5.579, 9.436], [8.544, 0.18, 8.969], [5.803, 9.532, 7.177], [6.145, 2.661, 7.716], [0.892, 7.412, 6.397], [7.179, 6.339, 8.404], [8.545, 4.423, 12.012], [1.595, 3.585, 9.148], [8.964, 0.208, 11.798], [2.012, 0.276, 8.633], [4.918, 3.121, 5.4], [3.47, 5.507, 10.943], [10.025, 1.533, 5.556], [1.81, 0.771, 10.124], [6.546, 6.001, 14.194], [5.104, 4.452, 9.232], [3.613, 2.255, 5.911], [4.753, 6.986, 9.222], [7.555, 9.921, 11.974], [2.051, 9.705, 21.013], [9.057, 8.033, 22.143], [0.318, 5.597, 20.535], [0.655, 6.2, 18.535], [9.111, 2.673, 19.96], [0.318, 10.143, 16.494], [9.066, 4.607, 21.04], [3.764, 7.638, 15.044], [5.579, 7.626, 18.21], [7.308, 6.788, 22.271], [6.983, 2.894, 15.701], [7.668, 1.017, 19.65], [5.555, 1.641, 21.717], [1.131, 9.202, 14.946], [3.794, 8.901, 18.37], [2.123, 7.135, 16.346], [0.562, 1.563, 15.684], [3.795, 1.725, 15.696], [3.798, 0.306, 21.55], [7.299, 0.305, 21.562], [5.554, 8.042, 22.136], [9.754, 8.049, 16.311], [3.701, 3.774, 19.393], [2.154, 0.448, 17.287], [0.322, 1.356, 19.774], [3.81, 9.228, 22.853], [2.884, 7.784, 13.215], [9.058, 1.637, 21.733], [0.978, 8.709, 12.846], [3.839, 4.785, 17.16], [4.19, 0.06, 17.117], [3.818, 5.6, 20.533], [3.675, 6.265, 18.641], [2.057, 1.641, 21.715], [8.954, 5.645, 17.758], [2.046, 7.134, 20.336], [7.368, 4.377, 17.207], [3.673, 1.317, 19.737], [5.648, 1.219, 18.043], [0.487, 8.925, 18.311], [2.035, 2.662, 20.021], [5.568, 4.614, 21.03], [9.097, 3.146, 17.472], [0.297, 0.303, 21.56], [5.548, 7.134, 20.331], [3.807, 6.786, 22.274], [5.435, 3.806, 17.668], [0.303, 9.223, 22.862], [0.146, 5.378, 15.616], [7.332, 10.492, 17.909], [7.297, 9.226, 22.862], [0.217, 7.069, 13.662], [2.067, 4.611, 21.032], [0.308, 6.782, 22.28], [7.332, 3.582, 19.43], [7.323, 5.598, 20.533], [0.32, 3.788, 19.423], [5.895, 9.363, 17.038], [2.06, 3.544, 17.249], [5.556, 9.706, 21.001], [5.352, 3.012, 14.656], [7.621, 8.594, 18.565], [0.102, 4.486, 17.334], [9.314, 7.567, 18.191], [5.411, 2.671, 19.631], [2.054, 8.037, 22.142], [3.993, 4.418, 15.255], [7.854, 6.479, 13.261], [8.883, 0.258, 16.762], [9.06, 7.13, 20.335], [9.051, 9.701, 21.016], [2.135, 7.774, 18.379], [9.601, 5.576, 14.005], [5.069, 10.312, 11.414], [5.012, 4.964, 11.89], [8.643, 1.804, 11.96], [2.661, 0.015, 14.387], [5.445, 7.183, 13.956], [0.502, 7.161, 15.398], [3.924, 9.518, 15.383], [6.726, 5.977, 18.555], [2.175, 6.261, 11.968], [4.542, 8.132, 12.373], [4.807, 6.686, 16.577], [9.019, 1.995, 15.906], [2.125, 2.004, 16.334]]}, "structure_after_r2SCAN": {"cell_angstrom": [10.5, 10.5, 28.0], "elements": "Si O Si O O O O Si Si Si O Si Si O O O O O Si O O O Si Si O O Si O O Si Si O Si O O O O O Si O O Si O O O O O Si Si O O O O Si Si O O O O O O Si Si O O O O Si O Si O O O Hf Hf O Hf Hf O Hf Hf O O O O O O O O O Hf Hf Hf O O O O O O O Hf Hf Hf Hf O O O O Hf O O O Hf O O Hf O O O O O Hf O O O O O Hf O O O O Hf O Hf Hf Hf Hf O O O O O Hf Li O Li O Li O Al O O Li Li O Li Al", "tags": "11111001000011011001110101010110000100111000010100101100000111001011101122211121121121111122211112121112121211111212221211212212111211111211122111111111111111", "positions_angstrom": [[6.294, 6.968, 9.59], [9.879, 10.055, 12.814], [0.651, 3.728, 10.439], [3.364, 2.026, 11.989], [7.042, 0.432, 9.602], [4.228, 0.771, 6.085], [3.615, 0.023, 8.44], [0.037, 6.66, 10.244], [8.544, 1.323, 6.201], [1.654, 8.799, 6.705], [7.317, 7.693, 6.182], [6.32, 3.353, 6.237], [7.979, 5.989, 11.718], [7.188, 3.293, 10.118], [10.498, 6.438, 8.626], [6.542, 6.047, 10.938], [8.996, 6.793, 10.768], [3.289, 8.769, 6.536], [4.272, 9.977, 7.055], [6.526, 8.46, 10.125], [1.881, 0.148, 12.612], [5.9, 4.739, 13.428], [1.027, 1.058, 5.916], [5.859, 3.082, 9.25], [3.034, 5.487, 8.102], [5.003, 2.058, 10.127], [7.544, 6.204, 6.825], [0.91, 7.835, 10.888], [8.376, 9.32, 8.065], [4.832, 1.497, 11.637], [8.472, 3.169, 11.039], [3.107, 3.1, 7.211], [0.102, 6.146, 7.047], [7.594, 2.522, 5.652], [7.888, 10.376, 5.785], [9.67, 3.313, 9.968], [9.104, 5.886, 6.518], [1.35, 9.315, 8.247], [1.942, 1.378, 11.613], [9.505, 0.08, 10.243], [0.637, 5.279, 10.938], [2.081, 4.222, 7.746], [1.308, 1.248, 7.522], [0.946, 4.78, 6.739], [2.177, 1.953, 5.138], [1.006, 2.718, 11.659], [8.712, 1.345, 7.846], [6.472, 9.928, 10.738], [7.343, 9.203, 6.785], [6.665, 4.953, 6.245], [5.679, 2.019, 12.888], [1.139, 9.95, 5.658], [7.059, 5.799, 15.563], [3.952, 5.61, 9.419], [8.544, 0.18, 8.969], [5.803, 9.532, 7.177], [6.145, 2.661, 7.716], [0.892, 7.412, 6.397], [7.179, 6.339, 8.404], [8.515, 4.478, 12.008], [1.574, 3.602, 9.144], [8.918, 0.258, 11.806], [2.012, 0.276, 8.633], [4.918, 3.121, 5.4], [3.453, 5.546, 10.918], [10.025, 1.533, 5.556], [1.793, 0.806, 10.106], [6.464, 6.118, 14.109], [5.103, 4.483, 9.216], [3.613, 2.255, 5.911], [4.746, 7.016, 9.185], [7.499, 9.991, 11.965], [1.928, 9.878, 20.865], [8.934, 8.207, 21.995], [0.195, 5.77, 20.387], [0.548, 6.353, 18.39], [8.985, 2.837, 19.818], [0.185, 10.251, 16.332], [8.944, 4.781, 20.892], [3.682, 7.775, 14.934], [5.466, 7.792, 18.074], [7.185, 6.962, 22.123], [6.865, 3.018, 15.617], [7.561, 1.174, 19.501], [5.432, 1.815, 21.569], [1.069, 9.227, 14.866], [3.673, 9.061, 18.264], [2.05, 7.196, 16.22], [0.454, 1.655, 15.5], [3.676, 1.86, 15.581], [3.675, 0.479, 21.402], [7.176, 0.479, 21.414], [5.432, 8.215, 21.988], [9.63, 8.137, 16.16], [3.569, 3.943, 19.252], [2.017, 0.558, 17.126], [0.2, 1.52, 19.632], [3.687, 9.401, 22.705], [2.831, 7.87, 13.09], [8.935, 1.811, 21.585], [0.93, 8.767, 12.753], [3.699, 4.942, 17.02], [4.073, 0.213, 17.018], [3.695, 5.774, 20.385], [3.558, 6.434, 18.498], [1.934, 1.815, 21.567], [8.848, 5.74, 17.693], [1.923, 7.308, 20.188], [7.256, 4.5, 17.108], [3.543, 1.478, 19.584], [5.533, 1.388, 17.914], [0.36, 9.062, 18.145], [1.909, 2.837, 19.881], [5.445, 4.787, 20.882], [8.999, 3.252, 17.343], [0.174, 0.477, 21.412], [5.425, 7.307, 20.183], [3.684, 6.96, 22.126], [5.303, 3.993, 17.546], [0.18, 9.397, 22.714], [0.03, 5.496, 15.516], [7.225, 10.653, 17.764], [7.174, 9.4, 22.714], [0.182, 7.115, 13.537], [1.944, 4.785, 20.884], [0.185, 6.956, 22.132], [7.204, 3.742, 19.284], [7.2, 5.771, 20.385], [0.198, 3.951, 19.298], [5.774, 9.529, 16.916], [1.932, 3.651, 17.114], [5.433, 9.88, 20.853], [5.25, 3.121, 14.564], [7.519, 8.763, 18.42], [-0.01, 4.605, 17.222], [9.184, 7.693, 18.036], [5.278, 2.842, 19.484], [1.931, 8.21, 21.994], [3.896, 4.552, 15.132], [7.803, 6.571, 13.206], [8.764, 0.374, 16.601], [8.937, 7.304, 20.187], [8.928, 9.874, 20.868], [2.022, 7.921, 18.23], [9.544, 5.65, 13.912], [5.026, 10.352, 11.372], [5.006, 4.999, 11.81], [8.631, 1.858, 11.959], [2.552, 0.133, 14.342], [5.371, 7.297, 13.842], [0.424, 7.273, 15.278], [3.822, 9.648, 15.286], [6.62, 6.153, 18.419], [2.151, 6.306, 11.949], [4.492, 8.171, 12.253], [4.714, 6.837, 16.451], [8.913, 2.111, 15.764], [1.992, 2.118, 16.187]]}, "run_times": ["melt and quench of 2 cells with the learned potential PET-MAD, 64 runs (158 atoms): 1,994 to 8,509 s each on 4 vCPUs (AMD EPYC, Intel Xeon).", "r²SCAN relaxation, 126 runs (158 atoms): 89 to 1,089 s each on 16 vCPUs (AMD EPYC, Intel Xeon).", "HSE06 single point, 4 runs (158 atoms): 384 to 628 s each on 16 vCPUs (AMD EPYC, Intel Xeon)."]}